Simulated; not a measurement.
{"material": "A free film of polar orthorhombic (Pca2₁) ZrO2 with (111) faces, 10 layers of cations thick, at its crystal's own lattice, with 4 × (H2O taken up) on each face of the cell, with 1 × (H⁺ taken off on the polarisation's positive face and H⁺ added on its negative one) in the cell", "series": ["A free film of polar orthorhombic (Pca2₁) ZrO2 with (111) faces, at its crystal's own lattice, with 4 × (H2O taken up) on each face of the cell, with 1 × (H⁺ taken off on the polarisation's positive face and H⁺ added on its negative one) in the cell. What changes is the thickness.", "A free film of a compound in the phase polar orthorhombic (Pca2₁) with (111) faces, 10 layers of cations thick, at its crystal's own lattice, with 4 × (H2O taken up) on each face of the cell, with 1 × (H⁺ taken off on the polarisation's positive face and H⁺ added on its negative one) in the cell. What changes is the compound."], "method": "Plane-wave PAW DFT in VASP 6.6.1, with static nuclei and a 600 eV cutoff, on a neutral periodic film of Zr40O88H16 with 14 Å of vacuum and a dipole correction. It was cut from the crystal's r²SCAN+rVV10 structure (indexed on a cell of 5.273, 5.062 and 5.085 Å at 90.0°, 90.0° and 90.0°), with a face of 7.175 × 7.310 Å at 60.8°. Energies are on a 1×2 k-mesh that is shifted off Γ. Levels are on a 2×2 one with Γ, which can miss a band's edge, and so are HSE06's energies, as differences from r²SCAN+rVV10's. One-shot HSE06 is HSE06's energy and levels on r²SCAN+rVV10's orbitals, without self-consistency. There is no vibrational energy, substrate or electrode. The learned potential PET-MAD, with an electrostatic term of ours, relaxed 1566 arrangements of a face on 1 cut of the crystal, with the inside held, and then 48 whole films. It also relaxed 4 starts made from the forms that like films take at another thickness or strain, in a smaller cell or in a like compound. With steps from PET-MAD, r²SCAN+rVV10 relaxed 6 structures, and this is the lowest that keeps the phase. The others ended +0.02, +0.04, +0.06, +0.06 and +0.06 eV from it. No larger cell was searched, and no other phase unless this film or a like one fell into it. Every atom was free, with no symmetry. The other functionals' values are single points on that structure and on its crystal's. By our own marks, a film keeps its phase if at most a twentieth of its middle layers' bonds break, as few are new, and as vectors they lie within 0.35 Å of the crystal's on average. A bond that moves by over 1.2 Å counts as broken.", "known_errors": ["We have no measured energy for this sort of ending.", "The crystals' ionisation energies in HSE06, one-shot or self-consistent, against 9 from photoemission on oxides and GaN: 7% off on average (our mark is 10%), and 3 are too large in size; the changes between them are 71% off (mark 50%), and 24 of 27 go the right way. This missed our marks.", "A search with twice the effort, from another seed, found a lower form, by over 0.02 J/m², in 3 of 34 films with an ending or moved ions that keep their phase. The largest gain was 0.09 J/m², or 8% of their mean surface energy.", "The records give the forms so found, but a film with no such start may have missed as much.", "With hydrogen on the faces, the levels depend on which of several nearly tied arrangements is lowest. In 33 of our first 94 watered films with several forms, those within 0.1 eV of each other differed by over 0.5 eV in the vacuum's step, and by up to 1.9 eV, or 30% of an ionisation energy.", "In PBEsol, Quantum ESPRESSO's energies for each area differ from VASP's by 1.1% on average, in 82 of our bare films.", "On average over the 319 of our bare ZrO2 films that had both, one-shot HSE06 differs from self-consistent HSE06 by 0.2% in the energy for each area, +0.05 eV (+0.6%) in the ionisation energy and +0.12 eV (+2.4%) in the gap."], "doubts": ["Some of these results are doubtful; see the notes after them."], "thickness_at_the_crystal's_density_nm": 2.97, "r²SCAN+rVV10_phase": "Of the 137 bonds that its middle has as cut, it has broken 0, and it has made 0 new. As vectors they lie 0.02 Å from the crystal's. The coordination there is 6.8. So it keeps its phase.", "energies": {"about": "The film's energy over that of its crystal and the gases, for the area of its two faces, so it's their mean. The cell takes up 8 H2O, as free molecules at 0 K.", "surface_energy_J_per_m2": {"r²SCAN+rVV10": -0.319, "r²SCAN": -0.338, "PBEsol": -0.4, "LDA": -0.733, "one-shot HSE06": -0.179}, "the_compound's_usual_phase": "monoclinic (P2₁/c)", "the_film's_energy_over_that_phase's_crystal_and_the_gases_meV_per_cation": {"r²SCAN+rVV10": -10.8, "r²SCAN": 1.7, "PBEsol": -4.8, "LDA": -64.6, "one-shot HSE06": 36.8}, "its_own_crystal's_part_of_that_meV_per_cation": {"r²SCAN+rVV10": 34.8, "r²SCAN": 50.0, "PBEsol": 52.3, "LDA": 40.1, "one-shot HSE06": 62.4}, "coverage": "8.74 × (H2O taken up) per nm²", "energy_of_the_change_from_the_bare_film_eV": {"for": "the whole cell", "r²SCAN+rVV10": -11.78, "r²SCAN": -10.432, "PBEsol": -10.492, "LDA": -13.857, "one-shot HSE06": -8.865, "methods_agree_on_the_sign": "yes"}}, "r²SCAN+rVV10_stress": {"about": "The film's stress beyond its crystal's, as the mean of its two faces. It's positive where a face would shrink, and x is along the cell's first axis.", "surface_stress_N_per_m": {"xx": 1.25, "yy": 0.78, "xy": 0.0}}, "r²SCAN+rVV10_polarisation": {"the_crystal's_bound_charge_by_formal_charges": "0.91 e on each face of the cell (32 μC/cm²), positive on the bottom", "opposite_charge_of_the_moved_ions_e": 1, "cations'_mean_shift_against_the_anions_along_x_y_and_the_normal_A": {"in_the_crystal": [0.205, -0.115, -0.169], "in_the_film's_middle": [0.206, -0.117, -0.181]}, "about_that_shift": "The film's is the crystal's, plus the mean change in each middle cation's offset from the centre of the 8 anions that are its nearest in the unstrained crystal.", "that_shift_in_the_middle_along_the_crystal's_as_percent_of_it": 103}, "levels_eV": {"the_top's_vacuum_over_the_bottom's": {"r²SCAN+rVV10": -1.04, "r²SCAN": -1.04, "PBEsol": -0.98, "LDA": -0.99}, "about_the_edges": "Against the vacuum beside each face. The film's own edges are its last filled and first empty levels, wherever in the film they lie. The crystal's edges are those of the bulk, placed by the mean potential at the middle layers' cations, so they leave out surface states and confinement.", "the_film's_own_edges": {"r²SCAN+rVV10": {"top": {"ionisation_energy": 5.26, "electron_affinity": 0.99}, "bottom": {"ionisation_energy": 6.31, "electron_affinity": 2.04}, "gap": 4.28}, "one-shot HSE06": {"top": {"ionisation_energy": 6.01, "electron_affinity": 0.51}, "bottom": {"ionisation_energy": 7.06, "electron_affinity": 1.56}, "gap": 5.5}}, "the_crystal's_edges": {"r²SCAN+rVV10": {"top": {"ionisation_energy": 5.3, "electron_affinity": 0.92}, "bottom": {"ionisation_energy": 6.35, "electron_affinity": 1.96}, "gap": 4.39}, "one-shot HSE06": {"top": {"ionisation_energy": 6.05, "electron_affinity": 0.44}, "bottom": {"ionisation_energy": 7.09, "electron_affinity": 1.49}, "gap": 5.6}}, "change_in_the_crystal's_ionisation_energy_from_the_bare_film_as_the_faces'_mean": {"r²SCAN+rVV10": -1.58, "one-shot HSE06": -1.58, "methods_agree_on_the_sign": "yes"}}, "r²SCAN+rVV10_structure": {"about": "Coordinations are Hoppe's effective ones, with their weighted bond lengths. An anion's charge is Bader's, with its hydrogens'. A face's anions are those down to 1.2 Å under its outer layer of cations.", "space_group_within_0.05_A": "P1", "its_cut_leaves_two_like_faces": false, "the_crystal": {"coordination": 6.8, "bond_A": 2.148, "bader_charge_e": 2.68, "anions": ["4 O on 3 cations at 2.12 Å, -1.33 e", "4 O on 4 cations at 2.19 Å, -1.35 e"]}, "layers_of_cations_from_the_top": {"coordination": [6.7, 6.7, 6.8, 6.8, 6.8, 6.8, 6.8, 6.8, 6.7, 6.9], "bond_A": [2.148, 2.147, 2.148, 2.148, 2.148, 2.148, 2.148, 2.149, 2.151, 2.17], "bader_charge_e": [2.68, 2.68, 2.68, 2.68, 2.68, 2.68, 2.68, 2.68, 2.68, 2.68]}, "spacings_between_them_A": [2.957, 2.964, 2.967, 2.965, 2.965, 2.966, 2.963, 2.958, 2.948], "their_changes_from_the_crystal's_percent": [-0.3, -0.1, 0.0, 0.0, 0.0, 0.0, -0.1, -0.3, -0.6], "each_face's_anions_and_any_foreign_ones_inside": {"top": ["4 O on 3 cations at 2.13 Å, -1.32 e", "2 O on 4 cations at 2.18 Å, -1.34 e", "1 OH on 1 cation at 2.18 Å, -0.69 e", "2 OH on 2 cations at 2.22 Å, -0.71 e", "1 OH2 on 0 cations, -0.02 e", "2 OH2 on 1 cation at 2.36 Å, -0.00 e"], "bottom": ["4 O on 3 cations at 2.14 Å, -1.31 e", "2 O on 4 cations at 2.20 Å, -1.34 e", "1 OH on 1 cation at 2.12 Å, -0.71 e", "3 OH on 2 cations at 2.28 Å, -0.71 e", "1 OH on 3 cations at 2.29 Å, -0.69 e", "1 OH2 on 1 cation at 2.36 Å, +0.01 e"]}, "cell_A": [[7.175, 0.0, 0.0], [3.572, 6.378, 0.0], [0.0, 0.0, 48.0]], "fractional_positions": {"H": "0.4009 0.9979 0.8539; 0.3081 0.0123 0.8229; 0.6338 0.7322 0.8219; 0.5236 0.1274 0.8166; 0.8633 0.6348 0.8102; 0.0009 0.1686 0.8093; 0.5098 0.3368 0.8024; 0.0131 0.9025 0.7968; 0.3577 0.6943 0.7952; 0.9564 0.1284 0.1699; 0.7618 0.9268 0.1643; 0.3744 0.8352 0.1633; 0.8374 0.4341 0.1625; 0.5895 0.4114 0.1595; 0.0228 0.6047 0.1554; 0.2375 0.5959 0.1461", "O": "0.4435 0.9752 0.8347; 0.7463 0.6049 0.8129; 0.5921 0.1831 0.8040; 0.1367 0.0553 0.8032; 0.9555 0.8248 0.7866; 0.4177 0.5687 0.7838; 0.0187 0.4392 0.7730; 0.4990 0.9026 0.7711; 0.8270 0.2351 0.7631; 0.3752 0.2712 0.7490; 0.8349 0.7553 0.7406; 0.2002 0.8514 0.7405; 0.6198 0.5342 0.7245; 0.0987 0.2305 0.7177; 0.6866 0.1208 0.7146; 0.1708 0.5734 0.7113; 0.5022 0.9162 0.7012; 0.0289 0.9425 0.6863; 0.4937 0.4432 0.6798; 0.8720 0.5318 0.6783; 0.2852 0.2157 0.6616; 0.7510 0.9196 0.6557; 0.3466 0.8080 0.6533; 0.8338 0.2575 0.6510; 0.1598 0.6017 0.6401; 0.6889 0.6240 0.6247; 0.1512 0.1248 0.6176; 0.5329 0.2179 0.6164; 0.9425 0.8986 0.6000; 0.4093 0.6055 0.5945; 0.0066 0.4910 0.5916; 0.4930 0.9420 0.5889; 0.8200 0.2854 0.5780; 0.3489 0.3085 0.5629; 0.8112 0.8076 0.5559; 0.1920 0.9015 0.5546; 0.6016 0.5821 0.5383; 0.0692 0.2893 0.5325; 0.6669 0.1744 0.5298; 0.1530 0.6258 0.5271; 0.4797 0.9691 0.5163; 0.0088 0.9925 0.5011; 0.4713 0.4913 0.4941; 0.8511 0.5856 0.4929; 0.2615 0.2659 0.4766; 0.7291 0.9731 0.4708; 0.3268 0.8581 0.4680; 0.8129 0.3095 0.4653; 0.1395 0.6530 0.4546; 0.6688 0.6762 0.4393; 0.1313 0.1750 0.4323; 0.5111 0.2693 0.4311; 0.9214 0.9493 0.4148; 0.3885 0.6575 0.4090; 0.9872 0.5418 0.4062; 0.4729 0.9932 0.4035; 0.7994 0.3367 0.3930; 0.3291 0.3602 0.3775; 0.7916 0.8583 0.3705; 0.1696 0.9540 0.3692; 0.5797 0.6325 0.3531; 0.0471 0.3433 0.3474; 0.6482 0.2247 0.3445; 0.1324 0.6775 0.3416; 0.4596 0.0207 0.3314; 0.9889 0.0452 0.3156; 0.4526 0.5406 0.3087; 0.8238 0.6406 0.3076; 0.2358 0.3151 0.2919; 0.7057 0.0294 0.2856; 0.3098 0.9088 0.2829; 0.7930 0.3611 0.2797; 0.1164 0.7076 0.2717; 0.6496 0.7342 0.2533; 0.1125 0.2273 0.2470; 0.4695 0.3292 0.2465; 0.8933 0.9972 0.2293; 0.3420 0.7398 0.2267; 0.9773 0.6008 0.2222; 0.4494 0.0456 0.2166; 0.7496 0.4089 0.2154; 0.3066 0.4179 0.1927; 0.7745 0.9049 0.1842; 0.0846 0.0599 0.1820; 0.4438 0.7094 0.1745; 0.9079 0.4996 0.1722; 0.6845 0.2646 0.1635; 0.0939 0.6932 0.1519", "Zr": "0.7005 0.5747 0.7634; 0.1804 0.1175 0.7599; 0.6894 0.0508 0.7599; 0.1625 0.5978 0.7554; 0.3638 0.2521 0.7007; 0.3484 0.7460 0.6995; 0.8417 0.7959 0.6965; 0.8311 0.2846 0.6956; 0.0229 0.9379 0.6393; 0.0099 0.4267 0.6371; 0.5008 0.4796 0.6358; 0.4894 0.9682 0.6331; 0.6816 0.6206 0.5775; 0.6704 0.1101 0.5754; 0.1604 0.1637 0.5736; 0.1495 0.6524 0.5716; 0.3420 0.3048 0.5158; 0.3303 0.7938 0.5136; 0.8207 0.8473 0.5119; 0.8092 0.3360 0.5097; 0.0018 0.9884 0.4539; 0.9902 0.4776 0.4518; 0.4805 0.5310 0.4501; 0.4691 0.0198 0.4480; 0.6619 0.6720 0.3922; 0.6505 0.1610 0.3901; 0.1404 0.2149 0.3883; 0.1293 0.7036 0.3862; 0.3221 0.3555 0.3306; 0.3107 0.8450 0.3282; 0.8013 0.8999 0.3266; 0.7897 0.3861 0.3244; 0.9825 0.0367 0.2682; 0.9710 0.5323 0.2674; 0.4636 0.5818 0.2651; 0.4491 0.0707 0.2627; 0.6460 0.7157 0.2074; 0.6261 0.2172 0.2054; 0.1180 0.2917 0.2053; 0.1294 0.7526 0.1995"}}, "notes_on_the_results": {"doubts": ["The bare film that its change counts from is only metastable, 0.02 J/m² over one that has left the phase, in r²SCAN+rVV10.", "Some of its molecules are on no cation, and can turn at little cost, so its levels and the vacuum's step are those of just one of many nearly tied arrangements."]}, "run_times": ["a crystal's r²SCAN+rVV10 relaxation in VASP, with steps from PET-MAD, 2 runs (12 atoms): 274 to 1,361 s each on 16 vCPUs (AMD EPYC).", "a search of the faces with the learned potential PET-MAD, 5 runs (120 to 144 atoms): 352 to 2,143 s each on 16 vCPUs (AMD EPYC, Intel Xeon).", "a film's r²SCAN+rVV10 relaxation in VASP, with steps from PET-MAD, 20 runs (120 to 144 atoms): 882 to 10,842 s each on 32 vCPUs (AMD EPYC, Intel Xeon).", "relaxations with the learned potential PET-MAD, 3 runs (120 to 144 atoms): 183 to 222 s each on 8 vCPUs (AMD EPYC).", "a film's single points in VASP, in r²SCAN+rVV10, r²SCAN, PBEsol and the LDA, with Bader's charges by critic2, 2 runs (120 to 144 atoms): 4,131 to 5,073 s each on 32 vCPUs (AMD EPYC).", "a film's one-shot HSE06 single point in VASP, after one in r²SCAN+rVV10, 2 runs (120 to 144 atoms): 6,355 to 7,285 s each on 32 vCPUs (AMD EPYC).", "a crystal's single points in VASP, in r²SCAN+rVV10, r²SCAN, PBEsol and the LDA, with Bader's charges by critic2 (12 atoms): 209 s on 8 vCPUs (Intel Xeon).", "a crystal's one-shot HSE06 single point in VASP, after one in r²SCAN+rVV10, 3 runs (12 atoms): 171 to 297 s each on 8 vCPUs (AMD EPYC).", "a crystal's single points in VASP, in r²SCAN+rVV10, r²SCAN, PBEsol and the LDA, with Bader's charges by critic2, 2 runs (12 atoms): 179 to 240 s each on 16 vCPUs (AMD EPYC).", "a molecule's r²SCAN+rVV10 relaxation in VASP, and its single points in the other functionals (3 atoms): 457 s on 16 vCPUs (AMD EPYC)."]}